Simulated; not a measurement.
{"material": "amorphous La₂Si₂O₇", "defect": "C in place of Si", "method": "These results are calculated by density functional theory, in the hybrid HSE06 unless a key names another functional. The film is modelled by 6 periodic cells, with no surface, which were chosen from 8 for a low energy, a wide gap and few dangling bonds. First the learned potential PET-MAD-S 1.6 quenched them from the melt at about 70 K/ps, with springs to keep hot anions from pairing. r²SCAN then aged each by keeping whichever of over 100 local disturbances lowered it, and r²SCAN+rVV10 relaxed it to zero stress. Plain r²SCAN then relaxed its atoms once more. Each site is a random Si atom of a cell. The film only relaxes about the defect, and isn't melted or annealed with it, so an impurity that was there during growth may be bonded otherwise. Our plane-wave PAW DFT code relaxed each charge at fixed volume and spin, first in r²SCAN (500 eV) from distorted starts and from the neighbouring charges' structures, and then in HSE06 (450 eV) from the best of those, at Γ. Spin–orbit coupling and zero-point motion are left out. Charged cells have Kumagai and Oba's correction, and vertical levels that of Gake et al., both in our own code, with the film's dielectric constants from perturbation theory in r²SCAN, at Γ in one to three of its cells.", "known_error": "In our tests, mostly on vacancies, H and main-group guests in oxides and nitrides, a site's thermodynamic level in HSE06 moved by 0.05 eV in VASP at the same structures (root mean square), by 0.2 in a cell four times as large, and by 0.2 with 60% more starts, which moved a mean of six sites by 0.1. Most hardly moved, and a few by 1 eV or more. Those starts moved HSE06's vertical levels by 0.4 eV, and formation energies in both HSE06 and r²SCAN by 0.2, apart from two sites in Si₃N₄. Where we compared them, HSE06's gaps of such cells lay from about 1.5 eV under measured ones (SiO₂ and AlN) to about 1 over (Nb₂O₅), so whether a level near an edge is in a real film's gap isn't settled.", "check_against_measurements": "In HSE06, eleven vertical levels in amorphous oxides were 0.9 eV from measured absorption, photoemission and detrapping energies (root mean square), which misses our bar of 0.6, though an absorption also has the attraction that these leave out. The error in a change was 1.2 eV, against 2.1 for predicting none. HSE06's thermodynamic levels in two silicate glasses failed against redox potentials in melts: under 80% of pairs were in order, and changes were worse than predicting none. A melt compensates each charge and these cells don't, and the errors follow the defect's charge, by about 1 eV for each unit.", "definitions": "A level is the Fermi level at which two relaxed charges are equal in energy, whatever barrier lies between them. A vertical level keeps the atoms of its first charge, and has no attraction between electron and hole. Each method's edges are its own highest filled and lowest empty levels of the same cell with nothing added. They can be tail states, and they and the film's own traps can lie on the miscoordinated atoms that a fast quench leaves. U is the level at which a charge gains an electron less that at which it loses one. It is given only at sites where every carrier is on or beside the defect, and the spin on the C changes in both steps with no bond between anions made or broken, so its mean needn't be the difference of the mean levels. A carrier counts as spread if under about half of it lies in a sphere of 15 atoms' volume. So small a cell can't hold a shallow, hydrogen-like state. A state with no unpaired electron is spin-restricted. Each method has its own state of each charge, which is the lowest that it found, except that one with a spread carrier has to be 0.7 eV lower to count, and one with a carrier trapped elsewhere 0.5 eV. Charges that weren't tried can be lower, as the film itself can trap further carriers. A bond is any contact within 0.45 Å of the covalent radii's sum that no third atom bridges at over 80°. Formation energies have the Fermi level at the method's own valence edge, and exchange atoms with graphite and Si. They leave out what the glass itself gained, where undoing the defect shows a gain. If the C held all the change, its formal valence would be the charge plus 4. An atom's spin or share is that in its Voronoi cell.", "charges_tried": ["+1", "0", "−1", "−2"], "site": "5 of 6", "place_angstrom": [6.12, 2.6, 1.15], "bonds_of_the_Si_that_was_there_in_r2scan": "O at 1.59, O at 1.64, O at 1.65, O at 1.70 Å", "the_host_cells_atoms_by_number_of_bonds_in_r2scan": {"La": {"7": 4, "8": 13, "9": 3}, "O": {"2": 2, "3": 37, "4": 31}, "Si": {"4": 20}}, "structure_before_relaxing_made_from_the_r2scan_host": {"lattice_angstrom": [[11.786, 0.058, 0.11], [0.051, 11.281, -0.24], [0.107, -0.241, 11.636]], "positions_angstrom": {"La1": [4.78, 4.21, 3.66], "La2": [4.64, 8.33, 8.77], "La3": [4.33, 10.48, 3.99], "La4": [0.31, 7.92, 4.21], "La5": [5.18, 3.74, 9.41], "La6": [7.48, 11.22, 8.01], "La7": [5.59, -0.11, 11.48], "La8": [0.71, 4.44, 2.29], "La9": [8.58, 6.7, 8.09], "La10": [9.68, 0.58, 11.57], "La11": [11.52, 8.8, 8.54], "La12": [2.45, 5.19, 6.98], "La13": [11.77, 4.0, 9.86], "La14": [10.41, 7.96, 0.88], "La15": [6.3, 6.34, 0.72], "La16": [2.99, 0.35, 8.51], "La17": [12.07, 11.17, 2.31], "La18": [8.87, 5.41, 3.88], "La19": [8.49, 3.2, 6.7], "La20": [7.99, 10.57, 2.6], "O21": [4.79, 10.36, 1.65], "O22": [6.49, 4.02, 1.76], "O23": [2.78, 7.4, 10.29], "O24": [6.23, 8.9, 3.96], "O25": [8.56, 5.87, 1.37], "O26": [8.06, 9.65, 6.59], "O27": [0.55, 6.13, 5.84], "O28": [2.44, 9.76, 0.33], "O29": [11.92, 0.78, 7.49], "O30": [6.97, 8.13, 9.32], "O31": [4.5, 5.45, 10.89], "O32": [4.48, 1.74, 5.13], "O33": [2.77, 1.44, 0.52], "O34": [9.53, 3.14, 4.54], "O35": [11.97, 8.89, 2.26], "O36": [10.41, 8.49, 6.34], "O37": [2.8, 3.29, 2.46], "O38": [3.59, 2.59, 7.53], "O39": [2.21, 9.66, 9.34], "O40": [0.2, 4.15, 7.41], "O41": [1.77, 1.69, 9.85], "O42": [11.02, 6.5, 8.27], "O43": [6.56, 6.21, 3.85], "O44": [0.2, 0.73, 0.2], "O45": [4.75, 5.94, 8.18], "O46": [3.5, 8.15, 1.96], "O47": [9.35, 1.18, 7.39], "O48": [9.44, 8.17, 9.94], "O49": [12.16, 8.43, 10.85], "O50": [7.64, 8.42, 0.37], "O51": [4.57, 5.13, 5.78], "O52": [6.71, 3.13, 4.75], "O53": [9.6, 1.11, 2.65], "O54": [2.24, 4.91, 9.64], "O55": [4.41, 5.82, 2.05], "O56": [9.76, 5.34, 6.28], "O57": [11.77, 2.39, 3.24], "O58": [9.77, 10.25, 0.97], "O59": [2.67, 7.62, 7.2], "O60": [8.24, 7.52, 5.2], "O61": [10.84, 5.45, 0.23], "O62": [4.05, 9.81, 6.74], "O63": [7.81, 10.37, 10.43], "O64": [10.66, 1.94, 9.59], "O65": [0.79, 3.28, 0.23], "O66": [5.9, 7.36, 6.23], "O67": [2.18, 6.11, 0.66], "O68": [10.77, 6.39, 3.15], "O69": [6.58, 1.52, 6.77], "O70": [6.47, 0.42, 4.32], "O71": [4.89, 1.89, 2.09], "O72": [7.13, 4.95, 10.31], "O73": [6.96, 5.07, 7.14], "O74": [2.68, 8.84, 4.7], "O75": [7.47, 2.58, 9.24], "O76": [2.68, 0.6, 3.01], "O77": [1.42, 9.88, 6.72], "O78": [2.5, 3.5, 5.28], "O79": [9.9, 3.74, 2.1], "O80": [10.26, 10.76, 8.91], "O81": [7.21, 1.38, 1.05], "O82": [5.1, -0.34, 9.29], "O83": [2.03, 6.26, 3.23], "O84": [5.51, 2.39, 11.3], "O85": [0.24, 10.82, 4.57], "O86": [9.04, 3.42, 11.34], "O87": [2.29, 0.83, 6.03], "O88": [9.29, 4.47, 8.9], "O89": [9.38, 9.58, 4.1], "O90": [4.91, 8.66, 11.22], "Si91": [6.63, 7.56, 4.73], "Si92": [2.94, 5.83, 10.77], "Si93": [0.93, 11.26, 5.9], "Si94": [3.02, 6.6, 2.03], "Si95": [10.56, 0.88, 8.4], "Si96": [10.17, 2.49, 3.23], "Si97": [5.58, 5.83, 6.78], "Si98": [6.15, 1.7, 5.23], "Si99": [3.16, 2.26, 5.98], "Si100": [2.76, 8.93, 6.3], "Si101": [3.22, 1.8, 2.07], "Si102": [3.91, 9.25, 0.87], "Si103": [1.92, 8.78, 10.65], "Si104": [1.44, 1.59, 11.42], "Si105": [9.08, 8.95, 5.56], "Si106": [8.24, 3.81, 9.94], "Si107": [8.0, 8.72, 10.49], "Si108": [11.24, 5.53, 6.93], "Si109": [9.53, 4.71, 0.82], "C110": [6.12, 2.6, 1.15]}}, "gap_in_hse06_ev": 5.53, "gap_in_r2scan_ev": 4.51, "levels": [{"charges": "+1/0", "above_valence_edge_in_hse06_ev": 1.03, "below_conduction_edge_in_hse06_ev": 4.5, "above_valence_edge_in_r2scan_ev": 0.39, "notes_on_hse06": ["Here a carrier lies mainly on the film's atoms beyond the defect's first neighbours at charge +1, in a trap that the film has anyway or that the defect made."]}, {"charges": "0/−1", "above_valence_edge_in_hse06_ev": 4.41, "below_conduction_edge_in_hse06_ev": 1.12, "above_valence_edge_in_r2scan_ev": 3.59}, {"charges": "−1/−2", "above_valence_edge_in_hse06_ev": 3.06, "below_conduction_edge_in_hse06_ev": 2.47, "above_valence_edge_in_r2scan_ev": 2.47}, {"charges": "0/−2", "above_valence_edge_in_hse06_ev": 3.73, "below_conduction_edge_in_hse06_ev": 1.8, "above_valence_edge_in_r2scan_ev": 3.03}], "vertical_levels": [{"from_charge": "−1", "to_charge": "0", "above_valence_edge_in_hse06_ev": 0.01, "below_conduction_edge_in_hse06_ev": 5.52}, {"from_charge": "−1", "to_charge": "−2", "above_valence_edge_in_hse06_ev": 5.11, "below_conduction_edge_in_hse06_ev": 0.42}, {"from_charge": "−2", "to_charge": "−1", "above_valence_edge_in_hse06_ev": 1.25, "below_conduction_edge_in_hse06_ev": 4.28}], "u_by_charge_in_hse06_ev": {"−1": -1.35}, "states_in_hse06": [{"charge": "+1", "unpaired_electrons": 1, "carriers": "some trapped elsewhere in the film", "lowest_of_the_charges_tried_at_fermi_levels": "below 1.03 eV", "formation_energy_in_r2scan_ev": 4.03, "correction_included_in_hse06_ev": 0.06, "bonds_of_the_added_C": "O at 1.23, O at 1.26, O at 1.36 Å", "atoms_with_most_spin": [{"atom": "O58", "spin": 0.53, "from_the_added_atom_angstrom": 6.2, "bonds": "La at 2.32, La at 2.42, La at 2.51 Å"}, {"atom": "O35", "spin": 0.44, "from_the_added_atom_angstrom": 7.8, "bonds": "La at 2.32, La at 2.36, La at 2.41 Å"}], "other_minima": [{"uncorrected_energy_over_this_in_hse06_ev": 0.28, "unpaired_electrons": 1}], "unpaired_electrons_tried_in_either_method": [1], "starts": {"HSE06": 3, "r²SCAN": 15}, "largest_force_ev_per_angstrom": 0.015, "relaxed_positions_of_atoms_that_moved_over_0.15_angstrom": {"La1": [4.76, 4.38, 3.71], "La2": [4.66, 8.42, 8.97], "La4": [0.5, 7.75, 4.09], "La5": [5.21, 3.91, 9.2], "La6": [7.62, 10.86, 7.76], "La7": [5.94, -0.14, 11.66], "La8": [0.76, 4.44, 2.14], "La9": [8.46, 6.44, 8.33], "La10": [9.75, 0.34, 11.66], "La11": [11.4, 8.7, 8.35], "La12": [2.34, 5.36, 6.87], "La13": [11.79, 3.88, 9.78], "La14": [10.44, 7.76, 0.74], "La15": [6.32, 6.53, 0.46], "La16": [3.21, 0.36, 8.59], "La17": [12.28, 11.35, 2.49], "La18": [9.08, 5.45, 3.84], "La19": [8.33, 3.09, 6.67], "La20": [8.19, 10.6, 2.91], "O21": [4.65, 10.44, 1.63], "O22": [5.96, 3.91, 1.4], "O25": [8.44, 5.7, 1.37], "O26": [8.76, 8.69, 7.37], "O27": [0.29, 5.9, 5.54], "O29": [11.71, 1.15, 7.51], "O30": [6.92, 7.85, 9.63], "O32": [4.43, 1.53, 5.27], "O35": [11.64, 9.07, 2.36], "O36": [10.81, 8.67, 5.83], "O37": [2.93, 3.37, 2.39], "O38": [3.76, 2.72, 7.6], "O39": [2.43, 9.7, 9.36], "O41": [1.73, 1.53, 9.83], "O42": [10.89, 6.46, 8.07], "O43": [6.79, 6.13, 3.96], "O45": [4.61, 6.18, 8.05], "O46": [3.31, 8.26, 2.1], "O47": [9.16, 1.22, 7.74], "O48": [9.49, 7.93, 10.05], "O49": [12.15, 8.47, 10.71], "O50": [7.8, 8.47, 0.45], "O51": [4.47, 5.65, 5.6], "O52": [6.51, 3.09, 4.78], "O53": [9.84, 1.03, 2.77], "O55": [4.6, 6.07, 2.03], "O56": [9.56, 5.22, 6.28], "O57": [11.84, 2.55, 3.3], "O58": [9.99, 9.98, 1.27], "O59": [1.97, 7.74, 7.03], "O60": [8.5, 7.8, 4.81], "O61": [10.66, 5.28, 0.05], "O62": [3.91, 9.67, 6.87], "O63": [7.98, 10.21, 10.21], "O64": [10.62, 1.85, 9.87], "O66": [6.36, 7.35, 6.3], "O68": [10.93, 6.35, 2.83], "O69": [6.67, 1.26, 6.63], "O70": [6.33, 0.43, 4.11], "O71": [4.95, 1.97, 1.8], "O72": [7.25, 5.01, 10.21], "O73": [6.64, 4.89, 7.24], "O74": [2.46, 9.11, 4.76], "O75": [7.2, 2.6, 9.24], "O76": [2.79, 0.73, 3.06], "O77": [1.33, 10.23, 6.88], "O78": [2.79, 3.63, 5.3], "O80": [10.4, 10.7, 8.91], "O81": [7.63, 0.44, 1.21], "O82": [5.29, -0.52, 9.34], "O83": [2.21, 6.14, 3.21], "O85": [0.21, 11.26, 4.66], "O86": [8.8, 3.23, 11.41], "O87": [2.21, 1.11, 6.29], "O88": [9.3, 4.17, 8.9], "O89": [8.64, 10.34, 5.37], "O90": [4.91, 8.48, 11.42], "Si91": [6.84, 7.56, 4.7], "Si93": [0.83, 11.59, 6.05], "Si95": [10.5, 0.92, 8.57], "Si97": [5.54, 5.98, 6.73], "Si99": [3.26, 2.35, 6.09], "Si100": [2.48, 9.11, 6.37], "Si105": [9.24, 8.94, 5.82], "Si106": [8.17, 3.67, 9.94], "Si108": [11.1, 5.42, 6.82], "Si109": [9.41, 4.56, 0.78], "C110": [5.42, 2.92, 0.93]}}, {"charge": "0", "unpaired_electrons": 0, "lowest_of_the_charges_tried_at_fermi_levels": "above 1.03 eV and below 3.73 eV", "formation_energy_in_r2scan_ev": 4.42, "bonds_of_the_added_C": "O at 1.26, O at 1.29, O at 1.30 Å", "unpaired_electrons_tried_in_either_method": [0], "starts": {"HSE06": 1, "r²SCAN": 13}, "largest_force_ev_per_angstrom": 0.043, "relaxed_positions_of_atoms_that_moved_over_0.15_angstrom": {"La1": [4.9, 4.02, 3.42], "La2": [4.69, 7.81, 8.83], "La3": [4.31, 10.51, 3.73], "La4": [0.51, 7.97, 4.23], "La5": [5.17, 3.51, 9.3], "La7": [5.45, 0.41, 11.74], "La11": [11.4, 8.89, 8.6], "La12": [2.46, 5.06, 6.86], "La15": [6.32, 6.41, 0.5], "La16": [2.98, 0.32, 8.66], "La17": [11.86, 11.23, 2.45], "La18": [8.99, 5.58, 3.88], "O21": [4.95, 10.2, 1.45], "O22": [6.81, 3.93, 1.67], "O28": [2.73, 9.74, 0.05], "O29": [11.85, 0.46, 7.6], "O31": [4.48, 5.41, 10.65], "O32": [4.43, 1.58, 5.19], "O34": [9.43, 3.26, 4.44], "O39": [1.93, 9.64, 9.28], "O45": [4.82, 5.61, 7.96], "O51": [4.58, 4.96, 5.52], "O52": [6.65, 2.99, 4.69], "O53": [9.46, 1.22, 2.57], "O59": [2.88, 7.43, 7.16], "O62": [4.13, 9.68, 7.28], "O63": [7.66, 10.46, 10.56], "O66": [5.82, 7.25, 6.12], "O68": [10.88, 6.5, 3.12], "O71": [4.71, 1.64, 2.25], "O72": [7.21, 5.11, 10.08], "O73": [7.07, 5.07, 6.86], "O74": [3.04, 8.92, 4.86], "O76": [2.42, 0.51, 2.94], "O77": [1.5, 9.66, 6.72], "O78": [2.38, 3.31, 5.32], "O80": [10.05, 10.81, 9.02], "O81": [7.28, 1.91, 0.82], "O82": [5.04, 0.76, 9.55], "O84": [5.76, 2.89, 11.61], "O85": [0.31, 10.69, 4.64], "O86": [9.07, 3.59, 11.24], "O87": [2.28, 0.71, 6.21], "O88": [9.32, 4.43, 8.75], "O89": [9.29, 9.73, 4.18], "O90": [5.01, 8.04, 11.31], "Si93": [0.97, 11.05, 6.0], "Si96": [10.06, 2.59, 3.13], "Si97": [5.61, 5.66, 6.52], "Si100": [2.97, 8.87, 6.46], "Si101": [3.09, 1.74, 2.13], "Si102": [4.04, 9.06, 0.76], "C110": [6.61, 3.01, 0.85]}}, {"charge": "−1", "unpaired_electrons": 1, "carriers": "on or beside the defect", "formation_energy_in_r2scan_ev": 8.01, "correction_included_in_hse06_ev": 0.07, "bonds_of_the_added_C": "O at 1.22, O at 1.25 Å", "atoms_with_most_spin": [{"atom": "C110", "spin": 0.62}, {"atom": "O22", "spin": 0.17, "from_the_added_atom_angstrom": 1.2, "bonds": "C at 1.22, La at 2.77, La at 2.88 Å"}, {"atom": "O81", "spin": 0.13, "from_the_added_atom_angstrom": 1.3, "bonds": "C at 1.25, La at 2.48, La at 2.72, La at 3.11 Å"}], "unpaired_electrons_tried_in_either_method": [1], "starts": {"HSE06": 1, "r²SCAN": 22}, "largest_force_ev_per_angstrom": 0.027, "relaxed_positions_of_atoms_that_moved_over_0.15_angstrom": {"La1": [4.73, 4.02, 3.56], "La3": [4.28, 10.44, 3.77], "La4": [0.49, 7.94, 4.21], "La5": [5.18, 3.75, 9.15], "La6": [7.37, 11.08, 8.13], "La7": [5.4, 0.52, 11.58], "La9": [8.48, 6.53, 8.36], "La15": [6.32, 6.44, 0.55], "La16": [3.23, 0.5, 8.7], "La17": [11.88, 11.21, 2.45], "La18": [9.06, 5.55, 3.88], "La19": [8.38, 3.15, 6.59], "O21": [4.93, 10.28, 1.45], "O22": [6.53, 3.72, 1.47], "O24": [6.25, 8.82, 3.79], "O26": [8.18, 9.44, 6.85], "O28": [2.67, 9.65, 0.18], "O29": [11.69, 0.81, 7.42], "O30": [7.0, 8.11, 9.48], "O31": [4.51, 5.31, 10.79], "O32": [4.35, 1.62, 5.17], "O34": [9.4, 3.19, 4.48], "O36": [10.58, 8.59, 6.16], "O38": [3.55, 2.75, 7.48], "O41": [1.55, 1.57, 9.84], "O42": [10.87, 6.55, 8.23], "O43": [6.74, 6.14, 3.78], "O45": [4.7, 6.01, 8.0], "O47": [9.13, 1.19, 7.52], "O51": [4.56, 5.16, 5.6], "O52": [6.58, 2.97, 4.8], "O60": [8.35, 7.66, 5.0], "O62": [4.05, 9.86, 6.9], "O63": [7.83, 10.43, 10.57], "O66": [6.02, 7.32, 6.09], "O68": [10.91, 6.46, 3.05], "O69": [6.43, 1.42, 6.87], "O70": [6.36, 0.28, 4.4], "O71": [4.72, 1.69, 2.18], "O72": [7.29, 5.05, 10.21], "O74": [2.73, 8.97, 4.79], "O75": [7.33, 2.49, 9.56], "O76": [2.47, 0.49, 2.99], "O81": [7.34, 1.66, 1.03], "O82": [5.18, -0.7, 9.55], "O84": [4.52, 1.89, 10.08], "O87": [2.18, 0.93, 6.19], "O88": [9.25, 4.24, 8.82], "O89": [9.21, 9.97, 4.3], "O90": [5.01, 8.0, 11.42], "Si91": [6.73, 7.54, 4.59], "Si97": [5.57, 5.84, 6.63], "Si98": [6.01, 1.56, 5.31], "Si101": [3.11, 1.69, 2.12], "Si102": [4.06, 9.08, 0.83], "C110": [7.22, 2.73, 1.67]}}, {"charge": "−2", "unpaired_electrons": 0, "carriers": "on or beside the defect", "lowest_of_the_charges_tried_at_fermi_levels": "above 3.73 eV", "formation_energy_in_r2scan_ev": 10.49, "correction_included_in_hse06_ev": 0.44, "bonds_of_the_added_C": "O at 1.27, O at 1.32, La at 2.53 Å", "other_minima": [{"uncorrected_energy_over_this_in_hse06_ev": 0.13, "unpaired_electrons": 0}], "unpaired_electrons_tried_in_either_method": [0, 2], "starts": {"HSE06": 2, "r²SCAN": 23}, "largest_force_ev_per_angstrom": 0.011, "relaxed_positions_of_atoms_that_moved_over_0.15_angstrom": {"La1": [4.91, 3.97, 3.45], "La3": [4.26, 10.49, 3.73], "La4": [0.47, 7.97, 4.22], "La5": [5.21, 3.71, 9.19], "La6": [7.36, 11.09, 8.15], "La7": [5.43, 0.59, 11.61], "La9": [8.49, 6.59, 8.3], "La16": [3.22, 0.48, 8.68], "La17": [11.83, 11.23, 2.44], "La18": [9.03, 5.55, 3.87], "O21": [4.96, 10.28, 1.43], "O22": [6.76, 3.84, 1.64], "O23": [2.8, 7.33, 10.15], "O24": [6.24, 8.84, 3.75], "O26": [8.11, 9.46, 6.82], "O28": [2.73, 9.67, 0.1], "O29": [11.73, 0.69, 7.5], "O31": [4.52, 5.31, 10.79], "O32": [4.34, 1.69, 5.17], "O34": [9.42, 3.23, 4.49], "O36": [10.52, 8.61, 6.17], "O38": [3.5, 2.75, 7.48], "O41": [1.54, 1.58, 9.87], "O42": [10.89, 6.62, 8.23], "O43": [6.72, 6.16, 3.71], "O45": [4.73, 5.94, 7.96], "O47": [9.17, 1.17, 7.44], "O51": [4.6, 5.05, 5.55], "O52": [6.64, 2.94, 4.84], "O60": [8.3, 7.65, 5.01], "O63": [7.81, 10.44, 10.59], "O66": [5.94, 7.3, 6.02], "O68": [10.9, 6.46, 3.09], "O69": [6.38, 1.44, 6.93], "O70": [6.33, 0.27, 4.48], "O71": [4.68, 1.62, 2.29], "O72": [7.31, 5.08, 10.19], "O75": [7.42, 2.54, 9.43], "O76": [2.4, 0.5, 3.01], "O78": [2.33, 3.49, 5.26], "O80": [10.11, 10.74, 8.95], "O81": [7.35, 1.79, 1.0], "O82": [5.18, -0.73, 9.5], "O84": [4.5, 1.84, 9.99], "O87": [2.18, 0.88, 6.19], "O88": [9.31, 4.33, 8.8], "O89": [9.17, 9.94, 4.26], "O90": [5.04, 7.97, 11.4], "Si91": [6.69, 7.54, 4.55], "Si95": [10.4, 0.85, 8.42], "Si97": [5.57, 5.79, 6.58], "Si98": [5.99, 1.56, 5.37], "Si101": [3.07, 1.7, 2.16], "Si102": [4.1, 9.08, 0.79], "C110": [6.56, 2.84, 0.87]}}]}